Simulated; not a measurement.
{"formula": "V2O5", "space_group": "Pmmn", "property": "relaxed structure and ground state", "method": {"name": "vdW-DF3-opt2", "program": "VASP 6.6.1", "in_general": "The crystal is relaxed with density functional theory in VASP, a plane-wave PAW code, using vdW-DF3-opt2, a nonlocal van der Waals functional, with spin. DFT starts from a learned potential's guess (PET-MAD or PET-OMat) where that lies near the starting structure, and from the starting structure too where the guess goes far. A few collinear magnetic orders are tried wherever a moment survives, and the relaxation keeps the starting symmetry unless such an order lowers it. All this is at 0 K, for perfectly ordered crystals, without zero-point energy, spin–orbit coupling or a Hubbard U. VASP gives the energies, forces and stresses, and our own optimiser moves the atoms and the cell, with the stress corrected for the finite cutoff."}, "caution": "Some of these results are doubtful; see the notes after them.", "structure": {"origin_choice": 2, "cell": {"a": 3.544, "b": 11.631, "c": 4.28}, "sites": [["V", "4e", 0.25, 0.1021, 0.1113], ["O", "2a", 0.25, 0.25, 1.0058], ["O", "4e", 0.25, 0.1038, 0.4825], ["O", "4e", 0.25, 0.5685, 0.9966]], "relaxed_in": "vdW-DF3-opt2", "starting_structure": "a measured one from the Crystallography Open Database", "before_relaxation": {"space_group": "Pmmn", "origin_choice": 2, "cell": {"a": 3.564, "b": 11.512, "c": 4.368}, "sites": [["V", "4e", 0.25, 0.1012, 0.1083], ["O", "2a", 0.25, 0.25, 0.999], ["O", "4e", 0.25, 0.1043, 0.469], ["O", "4e", 0.25, 0.5689, 0.997]]}}, "values": {"volume_Å3_per_atom": 12.6, "density_g_per_cm3": 3.42, "formation_energy_eV_per_atom": -2.433, "band_gap_eV": 1.7, "least_direct_gap_eV": 2.0, "magnetic_order": "none"}, "measured": ["Measured at 292 K: a = 3.564 Å, b = 11.512 Å and c = 4.368 Å (Enjalbert and Galy, Acta Crystallographica C, 1986; COD 2020756). The relaxed volume is 1.6% smaller. In the measured cell, the relaxed fractional coordinates put every atom within 0.06 Å of its measured place."], "notes_on_the_results": {"notes": ["Relaxed V₂O₅: space group Pmmn, 14 atoms in the primitive cell, 12.60 Å³ per atom, 3.42 g/cm³", "Neighbours: V has 5 O at 1.59 to 2.04 Å [distorted VO₅ square pyramid; 1 more O at 2.69 Å]. O1 has 2 V at 1.78 Å (151° apart). O2 has 1 V at 1.59 Å. O3 has 3 V (2 at 1.87 and 1 at 2.04 Å). The shortest V–V distance is 3.11 Å.", "The strongest bonds, judged by their lengths, form layers, but the longer bonds between those add up to enough for the network to count as three-dimensional. They wouldn't if all were about 0.1 Å longer, so calling it three-dimensional says little about how firmly the layers hold.", "Formation energy: −2.433 eV per atom, from bcc V (space group Im-3m) and O₂ molecules.", "Magnetism: no moments survive from a start with parallel spins.", "Band gap (vdW-DF3-opt2): 1.70 eV, indirect, from a point near k = (0.45, 0, 0.5) to Γ. The least direct gap is 2.00 eV, at the zone-boundary point k = (0, 0, 0.5). Here k is in the reciprocal axes of the conventional cell."]}, "run_times": {"this_calculation": ["VASP, vdW-DF3-opt2 single point (14 atoms, 24 k-points, spin-polarised, light settings): 60 s on 16 vCPUs (Intel Xeon).", "The learned potential PET-OMat, finite-difference Hessian to precondition DFT's relaxation, 3 runs (14 atoms): 9 to 10 s each on 4 vCPUs (AMD EPYC), summing to 29 s.", "VASP, vdW-DF3-opt2 relaxation, 3 runs (14 atoms): from 3.4 min (32 k-points, 3 steps) to 6.4 min (24 k-points, 10 steps) on 16 vCPUs, summing to 15 min.", "VASP, vdW-DF3-opt2 single point with band energies (14 atoms, 48 k-points, bands at 109 k-points): 4.3 min on 16 vCPUs (AMD EPYC).", "Together these used 5.6 vCPU-hours."]}}